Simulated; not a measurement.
{"formula": "Cd2Pd3O8", "space_group": "R-3m", "property": "spin–orbit splittings at the band edges", "method": {"name": "r²SCAN with spin–orbit coupling", "program": "dft", "known_error": "In our tests on 11 semiconductors with no atom heavier than tellurium, r²SCAN's split-off energies were typically 5% under the measured ones (in Carrier and Wei, arXiv:cond-mat/0403409), while its gaps are usually too narrow, and its spin splittings have had only one test against measurement (Sakano et al., arXiv:1205.3005)."}, "notes": ["The bands, and so the gap, were made self-consistent with spin–orbit coupling, with no atom moved.", "The crystal has an inversion, which with time reversal keeps every level twofold, so no band's spins are split.", "Coordinates of k are in the reciprocal axes of the conventional cell.", "The remaining notes are on the crystal's structure and ground state.", "The gap of an oxide of Zn, Cd, In or tetravalent Sn in r²SCAN is often half the real one."], "caution": "The crystal's structure or ground state is in some doubt; see the notes after the results.", "structure": {"cell": {"a": 6.073, "c": 15.314}, "sites": [["Cd", "6c", 0, 0, 0.3548], ["Pd", "9d", 0.5, 0, 0.5], ["O", "6c", 0, 0, 0.1021], ["O", "18h", 0.1497, 0.8503, 0.2391]], "relaxed_in": "r²SCAN", "starting_structure": "a guess, made by putting other elements into another crystal's structure, and relaxing or resizing it with learned potentials"}, "values": {"r²SCAN_gap_without_the_coupling_eV": 1.29, "r²SCAN_gap_with_the_coupling_eV": 1.28, "valence_top_at": "Γ", "conduction_bottom_at": "near k = (0, 0.4, 0.04)", "valence_spin_splitting_meV": 0, "valence_spin_splitting_coefficient_α_eV_Å": 0, "conduction_spin_splitting_meV": 0, "conduction_spin_splitting_coefficient_α_eV_Å": 0}, "ground_state": {"method": "r²SCAN", "program": "dft", "energy_above_hull_meV_per_atom": 0, "magnetic_order": "none"}, "notes_on_the_results": {"notes": ["Without the coupling, neither edge is a threefold level that lies clear of the other bands, so no split-off energy is given.", "The remaining notes are on the crystal's structure and ground state.", "Learned potentials relaxed some other structures of this formula and put them higher, and DFT didn't calculate them, so one may still be lower."]}, "run_times": {"this_property": ["r²SCAN+SOC single point with band energies (13 atoms, 4×4×4 k-mesh, with a search for the band edges over many further k-points): 8 s on 16 vCPUs (Intel Xeon)."]}}